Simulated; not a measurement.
{"formula": "CsClO3", "space_group": "R3m", "property": "large polarons", "method": {"name": "r²SCAN, by Fröhlich's model and Feynman's solution of it, from the band masses, the Born charges and the vibrations at Γ", "program": "dft", "known_error": "In our tests on six simple semiconductors and halides, the electrons' coupling lay within 20% of the value that follows from measurements in five (listed by Devreese, arXiv:cond-mat/0004497) and was half of it in CuCl (whose measured phonon we took from memory), and holes, edges of d or f bands and compounds of Pb, Bi or Po weren't tested."}, "notes": ["Masses are in electron masses, at the polar phonons' energy from each band edge, and α is the Fröhlich coupling. The model leaves out short-range forces, which can trap a carrier whatever its α.", "Here k is in the reciprocal vectors of the cell that is given.", "The remaining notes are on the crystal's structure and ground state.", "The gap in r²SCAN is typically 20 to 30% too narrow, by our tests."], "caution": "Some of these results are doubtful; see the notes after them.", "structure": {"cell": {"a": 6.434, "c": 8.211}, "sites": [["Cs", "3a", 0, 0, 0], ["Cl", "3a", 0, 0, 0.4644], ["O", "9b", 0.1241, 0.8759, 0.3953]], "relaxed_in": "r²SCAN", "starting_structure": "a measured one from the Crystallography Open Database"}, "values": {"electron_frohlich_coupling": 7.04, "electron_polaron_binding_meV": null, "electron_polaron_mass_m_e": null, "hole_frohlich_coupling": 10.8, "hole_polaron_binding_meV": null, "hole_polaron_mass_m_e": null, "mean_longitudinal_polar_phonon_meV": 24}, "ground_state": {"method": "r²SCAN", "program": "dft", "energy_above_hull_meV_per_atom": 90, "magnetic_order": "none"}, "notes_on_the_results": {"notes": ["ε∞ is 2.44 and ε₀ is 5.30, and 1/ε∞ − 1/ε₀, as a mean over directions, is 0.222. The longitudinal polar modes that screen most lie between 14 and 125 meV. One mean stands for them only roughly.", "Electrons, at the zone-boundary point k = (0, 0, 1.5): the conductivity mass is 1.5, and α uses ⟨√m⟩² = 1.5, over 2 bands. Summed over the polar modes, α is 7.04, and with a mean phonon of 24 meV the length √(ħ/2mω) is 10.2 Å. The polaron is bound by 199 meV, and its mass is 25. The bands' mixing, which is left out, would make the polaron heavier. The polaron's binding and mass count as no value, since so strongly coupled a carrier may well trap itself and hop, which a large polaron's model doesn't describe.", "Holes, at the zone-boundary point k = (0, 0, 1.5): the conductivity mass is 3.3, and α uses ⟨√m⟩² = 3.7. Summed over the polar modes, α is 10.82, and with a mean phonon of 25 meV the length √(ħ/2mω) is 6.5 Å. The polaron is bound by 380 meV, and its mass is 1300. With the band's anisotropy, the coupling is taken to add to the polaron's mass as α = 12.84 would in a round band. By direction and band, the masses run from about 1.7 to 5.9 or more, so one mass stands for them only roughly. The polaron's binding and mass count as no value, since so strongly coupled a carrier may well trap itself and hop, which a large polaron's model doesn't describe."]}, "run_times": {"this_property": ["r²SCAN DFPT Γ-point phonons, permittivity and Born charges with their ground state (5 atoms, 108 k-points, further k-points of its own for the field's response): 22 s on 4 vCPUs (Intel Xeon).", "r²SCAN single point with band energies (5 atoms, 108 k-points, bands at 56 k-points): 7 s on 4 vCPUs (Intel Xeon).", "Together these used 1.9 vCPU-minutes."]}}